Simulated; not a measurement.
{"formula": "Ba3ZnSb2O9", "space_group": "P6_3/mmc", "property": "barrier to an ion's migration", "of": {"ion": "Zn", "charge": 2, "mechanism": "vacancy", "path": "the easiest"}, "method": {"name": "HSE06 in a supercell, on paths from nudged elastic bands in the learned potential PET-MAD", "program": "The DFT code, with UPET 0.3.1 and ASE 3.30 for the paths", "known_error": ""}, "notes": ["The barrier is the least energy, above the lowest form of one isolated vacancy, at which the hops that were found join into an endless path. The energy to make the vacancy, its binding to other defects, and zero-point motion are left out.", "The supercell has 90 atoms and repeats every 10.2 Å, with the crystal's lattice held. The vacancy is made by removing Zn²⁺, against a uniform background charge, so no polaron goes with it. The lattice is r²SCAN's, and HSE06's own could give another barrier. The potential has no notion of charge, so its own energies may be those of another charge.", "The potential's own figures and the size corrections come from structures that the learned potential PET-MAD relaxed and DFT didn't. The potential was trained on r²SCAN, and has no notion of charge.", "Each energy has its own size correction, for the strain between the defect and its periodic copies, which the potential finds in a cell of 270 atoms. By a sum over point charges, the charge's interaction with its copies makes the barrier too high by about 2.7 eV divided by the static permittivity, which wasn't calculated.", "HSE06 samples the supercell's whole zone with one special k-point.", "The search follows a limited number of forms and hops, and can miss a lower path.", "Fixed settings of the search for hops, unless a run says otherwise: BFGS relaxes the defect's forms to 0.015 eV/Å or for 150 steps, whichever comes first. Each hop is first relaxed halfway along, in up to 5 of the roomiest ways past the atoms in between. Only hops that may bear on a barrier, and a few more, get a band, by one of those ways. Another way gets one only if its middle lies below that band's top, so a lower way can be missed. A band starts with 5 to 9 images between its ends, and has springs of 1 eV/Å² and the improved tangent. FIRE moves it to 0.3 eV/Å or for 25 steps, and then, with its top image climbing and looser limits for the others, to 0.04 eV/Å or for 80 steps. A band that passes a resting place is split there. A top image that hasn't settled is then moved on its own, by BFGS. A hop is given up if its ends relax to other places, if over 0.12 eV/Å is left on its top image, or if an atom jumps over 2.2 Å between images. In a larger cell BFGS relaxes each form and saddle to 0.01 eV/Å or for 110 steps, with a saddle kept from moving along its unstable mode, or along its band if none is found. It counts as lost there if its fastest atom's distance to one of its 4 nearest neighbours changes by over 0.3 Å. Any band still running 120 minutes into the search is stopped, and so is any relaxation at 180 minutes.", "Fixed settings of the denser bands in PET-MAD: up to 12 hops that still have no saddle, and may decide the easiest path or the barrier that was asked for, get such bands from two starts, and keep the lower. Those have 7 to 35 images between their ends, whatever number the run has set, and springs of 5 eV/Å². FIRE moves them whole for up to 250 steps, and only then do their top images climb, by BFGS. They are given up 220 minutes into the search, and in this potential the search's other two limits on time are 180 minutes longer than usual.", "Fixed settings of DFT's correction of a hop: it takes up to 10 quasi-Newton steps, which start from the potential's force constants and move no atom over 0.2 Å. They end once the next is predicted to change the energy by under 0.02 eV, or 0.06 after the last that is allowed, and that change is added. A saddle whose first forces reach 0.15 eV/Å (rms) is also tested by a step off it, if any step is left. HSE06 takes its own such steps after the semilocal functional's, from that one's geometry and force constants wherever it has settled the cell.", "The values leave out spin–orbit coupling.", "The remaining notes are on the crystal's structure and ground state.", "The gap in r²SCAN is typically 20 to 30% too narrow, by our tests."], "caution": "Some of these results are doubtful; see the notes after them.", "structure": {"cell": {"a": 5.865, "c": 14.493}, "sites": [["Ba", "2b", 0, 0, 0.25], ["Ba", "4f", "1/3", "2/3", 0.088], ["Zn", "2a", 0, 0, 0], ["Sb", "4f", "1/3", "2/3", 0.6516], ["O", "6h", 0.5185, 0.037, 0.25], ["O", "12k", 0.1693, 0.3386, 0.5841]], "relaxed_in": "r²SCAN", "starting_structure": "a measured one from the Crystallography Open Database"}, "values": {"barrier_eV": 4.4, "path_crosses_the_crystal": "in the ab plane", "hops_calculated_in_DFT": [{"between": "two Zn sites", "length_Å": 5.86, "direction": "along a", "saddle_above_the_lowest_form_eV": 4.4}], "neighbours_of_the_moving_ion": {"at_the_limiting_saddle": "4 O at 1.99 Å and 2 Ba at 2.75 Å", "nearest_other_atom_there": "Sb at 2.79 Å", "nearest_O_there_had_they_not_moved": "2.08 Å", "nearest_O_when_it_is_on_its_lattice_site": "6 at 2.11 Å"}, "size_correction_in_the_barrier_eV": -0.15, "by_the_learned_potential_alone": {"barrier_eV": 4.45, "energies_along_the_limiting_hop_without_size_correction_eV": [0.0, 0.39, 1.8, 3.62, 4.42, 4.6, 4.44, 3.6, 1.65, 0.25, 0.0], "limiting_hop_bows_by_Å": 0.0}}, "ground_state": {"method": "r²SCAN", "program": "dft", "energy_above_hull_meV_per_atom": 0, "magnetic_order": "none"}, "notes_on_the_results": {"notes": ["For comparison, r²SCAN by the DFT code puts the limiting saddle 4.62 eV above the same form of the vacancy, with the same correction for the cell's size, where HSE06 has 4.40. r²SCAN's forces were already small for the vacancy, which it left as the potential had relaxed it.", "On the vacancy as the potential had relaxed it, HSE06 found forces of 0.25 eV/Å (rms), and took 1 step, which moved atoms by up to 0.03 Å. On the saddle as r²SCAN had relaxed it, HSE06 found forces of 0.24 eV/Å (rms), and took 1 step, which moved atoms by up to 0.05 Å.", "Of 2 candidate hops, the potential has a finished band for each. With no correction for the cell's size, it has the limiting hop's top at 4.60 eV. The lowest hop that this calculation left to the potential is one of 7.25 Å along c, with its top at 5.09 eV by a path that bows 3.3 Å.", "HSE06's barrier was sought only for the easiest path. In the semilocal functional, the easiest path takes 4.62 eV, and joining hops into one network in all three directions takes 5.38 eV, by a calculation that rests partly on structures which only the potential relaxed. The search tries no hop longer than 7.7 Å, and the 5.38 eV hop is nearly that long, so it may have missed a lower path. As the potential relaxes it, the path of the 5.38 eV hop bows 3.3 Å, so there may be other ways between its ends, which weren't followed.", "The potential's own barrier is rough, as any over 3 eV is, since a potential learns few cells that are so squeezed.", "In the supercell the potential has 4.60 eV for the saddle that limits its own easiest path, and on the same structures, with no atom moved, a second potential, PET-OMat, has 4.58 eV."]}, "run_times": {"this_property": ["HSE06 single point, 6 runs: from 28 s (30 atoms, 9 k-points) to 2.2 min (89 atoms, 1 k-point, charged cell) on 16 vCPUs, summing to 8.1 min.", "r²SCAN single point, 4 runs: from 9 s (30 atoms, 9 k-points) to 47 s (89 atoms, 1 k-point, charged cell) on 4 vCPUs (Intel Xeon), summing to 2.3 min.", "The learned potential PET-MAD, relaxations and nudged elastic bands for a vacancy's hops, then single points of the smaller cell in PET-OMat (89 atoms, at least 2 paths, minima and saddles relaxed again with 269 atoms): 63 min on 16 vCPUs (AMD EPYC).", "The learned potential PET-MAD, finite-difference Hessian to precondition DFT's steps, 2 runs (89 atoms): 2.3 to 2.4 min each on 4 vCPUs (AMD EPYC).", "Together these used 19 vCPU-hours."]}}